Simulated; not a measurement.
{"material": "P6/mmm ZrB₂(0001) on Pmmn Cu₃Al(021)", "family": "joints between two conductors", "design": {"substrate": "Cu3Al", "film": "ZrB2", "fit": 1}, "method": "One abrupt interface between two stoichiometric slabs in vacuum, at 0 K, with the film strained to the substrate. Indices are on the axes of each space group's standard setting. Each crystal was relaxed beforehand in r²SCAN+rVV10 in VASP. The learned potential PET-MAD ranked its faces and endings, and with D3 chose the arrangement, and but for magnetic metals and some other magnets set the film's thinning and inner displacements and each slab's far face, which DFT holds as they are. r²SCAN+rVV10 in our DFT code (PAW, 480 eV, dipole correction) relaxed up to 6 Å on each side of the interface, and the same atoms of each slab alone, for up to three pairs of endings. The values are those of the pair with the highest work of separation less the cost of its two cuts, which is the potential's less what the bare slabs gain in DFT.", "check_against_measurements": {"summary": "The works were compared with published values for 30 pairs. The 6 pairs of solid elements, whose values rest on estimated surface energies, were 0.27 J/m² off (root mean square), but the 24 of a metal on a carbide, nitride or boride, mostly measured as liquid drops and then raised by 28% (the median by which the solid metals' calculated surface energies exceed their liquids' measured surface tensions), were 1.3 J/m² too high on average, and their differences hardly beat predicting none (1.15 against 1.26 J/m²). The work functions of 41 faces, nearly all of elements, were 0.31 eV off, and 0.11 eV too low on average. Works between other compounds, and the distance, are unchecked. About a fifth of the library was added after this comparison: most of its magnets, ordered alloys and semimetals, every crystal of over 24 atoms, and those with Pr, Nd or a noble gas.", "properties": {"work of separation": {"bar": "missed, with an error in a change of 1.18 J/m², against a bar of 0.45 and 1.44 for predicting no change", "least_change_taken_as_resolved": "1.45 J/m²"}, "contact potential": {"bar": "missed, with an error in a change of 0.41 eV, against a bar of 0.30 and 0.82 for predicting no change", "least_change_taken_as_resolved": "0.45 eV"}}}, "warnings": ["Nothing tests how far the two crystals would react in time, or whether this interface could be grown. Other faces, endings or oxygen contents can give very different values."], "substrate": {"formula": "Cu3Al", "space_group": "Pmmn", "lattice_lengths_A": [4.175, 5.096, 4.498], "face": "(021)", "cells_in_the_ending": 1, "outer_planes_before_relaxing": "Cu₃Al, Cu₃Al at 0.7 Å, Cu₃Al at 2.2 Å, Cu₃Al at 2.9 Å", "on_the_relaxed_bare_face": "each element's outermost atom lies at a depth of 0.0 Å for Al and 0.0 Å for Cu", "bare_work_function_eV": 4.77}, "film": {"formula": "ZrB2", "space_group": "P6/mmm", "lattice_lengths_A": [3.165, 3.165, 3.547], "face": "(0001)", "cells_in_the_ending": 1, "outer_planes_before_relaxing": "Zr, B₂ at 1.8 Å", "on_the_relaxed_bare_face": "each element's outermost atom lies at a depth of 0.0 Å for Zr and 1.7 Å for B", "note": "The lattice lengths are the unstrained crystal's, and the bare levels the strained film's.", "bare_work_function_eV": 4.71}, "fit": "10 cells of ZrB₂(0001) on 2 of Cu₃Al(021), with [5-4-10] along [100], in 86.3 Å² and 216 atoms; the film is strained by +2.7% and −3.1% in the plane and +0.4% along its normal", "values": {"work_of_separation_J_per_m2": 3.82, "shortest_distance_across_A": 2.55, "contact_potential_eV": -0.07}, "standard_errors": {"work_of_separation_J_per_m2": 0.02, "contact_potential_eV": 0.69, "shortest_distance_across_A": 0.28}, "definitions": {"work_of_separation_J_per_m2": "The energy to part the interface into two relaxed slabs, with the film still strained.", "shortest_distance_across_A": "The shortest distance between an atom of the substrate and one of the film.", "contact_potential_eV": "The film's work function less the substrate's, on the bare faces that join.", "standard_errors": "Rough allowances for tied endings, a field in a slab, charge in r²SCAN's bands or a semimetal's gap on the k-mesh. They aren't statistical, and leave out the method's own error."}, "search": ["the learned potential PET-MAD, with D3's dispersion, relaxed 32 placings of 2 pairs of endings, and has a work of separation of 4.11 J/m² for this one", "Cu₃Al ends, before relaxing and in one cell of its face, in Cu₃Al, Cu₃Al at 0.7 Å, Cu₃Al at 2.2 Å, Cu₃Al at 2.9 Å", "ZrB₂ ends, before relaxing and in one cell of its face, in Zr, B₂ at 1.8 Å"], "other_endings": ["in the same DFT with ZrB₂ ending in B₂, Zr at 1.8 Å, which ranks 0.03 J/m² behind: contact potential +1.32 eV and work of separation 3.77 J/m², with a bare work function of 6.09 eV for ZrB₂ and B–Cu nearest across (its joined cell's furthest atom, of Cu, moved 0.37 Å)", "another pair of endings ties with the first, in this ranking or in the potential's alone, so its values could have come first"], "bonding": "shortest distance across 2.55 Å (Zr–Cu, the film's atom first); contacts within 1.17 times their covalent radii and 0.7 Å of both atoms' shortest: Zr–Cu 29.0 per nm² at 2.55–3.45 Å, Zr–Al 11.6 per nm² at 2.73–3.37 Å", "structure": {"cell_A": [[-8.35, 0.0, 0.0], [-4.175, -10.339, 0.0], [0.0, 0.0, 40.32]], "symbols": "Cu Cu Al Cu Cu Al Cu Cu Cu Cu Al Cu Cu Al Cu Cu Cu Cu Al Cu Cu Al Cu Cu Cu Cu Al Cu Cu Al Cu Cu Cu Cu Al Cu Cu Al Cu Cu Cu Cu Al Cu Cu Al Cu Cu Cu Cu Al Cu Cu Al Cu Cu Cu Cu Al Cu Cu Al Cu Cu Cu Cu Al Cu Cu Al Cu Cu Cu Cu Al Cu Cu Al Cu Cu Cu Cu Al Cu Cu Al Cu Cu Cu Cu Al Cu Cu Al Cu Cu B B Zr B B Zr B B Zr B B Zr B B Zr B B Zr B B Zr B B Zr B B Zr B B Zr B B Zr B B Zr B B Zr B B Zr B B Zr B B Zr B B Zr B B Zr B B Zr B B Zr B B Zr B B Zr B B Zr B B Zr B B Zr B B Zr B B Zr B B Zr B B Zr B B Zr B B Zr B B Zr B B Zr B B Zr B B Zr B B Zr B B Zr B B Zr B B Zr B B Zr", "substrate_atoms": 96, "positions_from_the_learned_potential_A": [[-8.35, -6.96, 7.19], [-8.35, -4.38, 7.2], [-8.35, -1.8, 7.14], [-8.35, -9.57, 7.22], [-6.26, -0.51, 7.77], [-6.27, -8.27, 7.68], [-6.26, -5.67, 7.78], [-6.26, -3.1, 7.76], [-8.35, -0.51, 9.34], [-8.35, -8.27, 9.34], [-8.35, -5.67, 9.3], [-8.35, -3.09, 9.35], [-6.26, -4.38, 10.01], [-6.26, -1.8, 10.0], [-6.26, -9.54, 10.0], [-6.26, -6.99, 9.99], [-8.35, -4.39, 11.5], [-8.35, -1.8, 11.52], [-8.35, -9.55, 11.51], [-8.35, -6.97, 11.5], [-6.26, -8.24, 12.2], [-6.26, -5.66, 12.2], [-6.26, -3.07, 12.2], [-6.26, -0.5, 12.21], [-8.35, -8.29, 13.7], [-8.35, -5.72, 13.7], [-8.35, -3.14, 13.7], [-8.35, -0.55, 13.71], [-6.27, -1.81, 14.36], [-6.26, -9.58, 14.42], [-6.28, -7.0, 14.4], [-6.27, -4.41, 14.36], [-8.33, -1.82, 15.96], [-8.33, -9.56, 15.94], [-8.36, -6.98, 16.01], [-8.35, -4.41, 15.94], [-6.3, -5.65, 16.51], [-6.26, -3.09, 16.51], [-6.25, -0.52, 16.51], [-6.28, -8.29, 16.62], [-8.42, -5.62, 18.32], [-8.29, -3.13, 18.31], [-8.34, -0.53, 18.3], [-8.34, -8.27, 18.35], [-6.26, -9.6, 18.76], [-6.31, -6.81, 18.66], [-6.13, -4.25, 18.65], [-6.06, -1.76, 18.63], [-4.18, -6.96, 7.19], [-4.18, -4.38, 7.2], [-4.18, -1.8, 7.14], [-4.18, -9.57, 7.22], [-2.09, -0.51, 7.77], [-10.44, -8.27, 7.68], [-10.44, -5.67, 7.78], [-2.09, -3.1, 7.76], [-4.18, -0.51, 9.34], [-4.18, -8.27, 9.34], [-4.18, -5.67, 9.3], [-4.18, -3.09, 9.35], [-2.09, -4.38, 10.01], [-2.09, -1.8, 10.0], [-10.44, -9.54, 10.0], [-10.44, -6.99, 9.99], [-4.18, -4.39, 11.5], [-4.17, -1.8, 11.52], [-4.18, -9.55, 11.51], [-4.18, -6.97, 11.5], [-10.44, -8.24, 12.2], [-10.44, -5.66, 12.2], [-2.09, -3.07, 12.2], [-2.09, -0.5, 12.21], [-4.18, -8.29, 13.7], [-4.18, -5.72, 13.7], [-4.18, -3.14, 13.7], [-4.18, -0.55, 13.71], [-2.07, -1.81, 14.38], [-10.44, -9.58, 14.37], [-10.44, -7.0, 14.37], [-2.08, -4.4, 14.35], [-4.15, -1.78, 15.87], [-4.18, -9.59, 15.96], [-4.2, -7.01, 15.92], [-4.18, -4.41, 15.83], [-10.45, -5.71, 16.46], [-2.04, -3.14, 16.52], [-2.04, -0.55, 16.59], [-10.44, -8.31, 16.51], [-4.26, -5.64, 18.0], [-4.11, -3.11, 17.96], [-4.04, -0.55, 18.14], [-4.29, -8.27, 18.25], [-10.39, -9.58, 18.66], [-10.6, -7.01, 18.56], [-2.25, -4.52, 18.63], [-2.05, -1.99, 18.71], [-9.03, -2.25, 33.18], [-7.92, -3.6, 33.18], [-7.23, -1.89, 31.53], [-9.03, -2.24, 29.74], [-7.92, -3.61, 29.75], [-7.22, -1.89, 27.98], [-9.03, -2.24, 26.2], [-7.92, -3.61, 26.2], [-7.22, -1.89, 24.43], [-9.03, -2.24, 22.67], [-7.92, -3.61, 22.67], [-7.27, -1.89, 20.94], [-3.18, -4.32, 33.18], [-10.43, -5.67, 33.18], [-9.73, -3.96, 31.53], [-3.19, -4.31, 29.74], [-10.43, -5.68, 29.75], [-9.73, -3.96, 27.98], [-3.19, -4.31, 26.2], [-10.42, -5.68, 26.2], [-9.74, -3.96, 24.43], [-3.19, -4.31, 22.62], [-10.43, -5.68, 22.63], [-9.7, -3.93, 20.96], [-6.11, -3.28, 33.18], [-5.0, -4.64, 33.18], [-4.3, -2.93, 31.53], [-6.11, -3.27, 29.74], [-5.0, -4.64, 29.75], [-4.3, -2.92, 27.98], [-6.11, -3.27, 26.2], [-5.0, -4.64, 26.2], [-4.3, -2.93, 24.41], [-6.11, -3.27, 22.63], [-4.99, -4.64, 22.62], [-4.3, -2.91, 20.84], [-11.12, -7.42, 33.18], [-10.01, -8.77, 33.18], [-9.31, -7.06, 31.53], [-11.12, -7.41, 29.74], [-10.01, -8.78, 29.75], [-9.31, -7.06, 27.98], [-11.12, -7.41, 26.2], [-10.01, -8.78, 26.2], [-9.32, -7.06, 24.43], [-11.12, -7.4, 22.63], [-10.01, -8.78, 22.64], [-9.25, -7.05, 20.95], [-5.69, -6.39, 33.18], [-4.58, -7.74, 33.18], [-3.89, -6.03, 31.53], [-5.69, -6.38, 29.74], [-4.58, -7.74, 29.75], [-3.88, -6.03, 27.98], [-5.69, -6.37, 26.2], [-4.58, -7.74, 26.2], [-3.88, -6.02, 24.42], [-5.69, -6.37, 22.67], [-4.57, -7.74, 22.66], [-3.92, -6.04, 20.85], [-8.61, -5.35, 33.18], [-7.51, -6.7, 33.18], [-6.81, -4.99, 31.53], [-8.61, -5.34, 29.74], [-7.5, -6.71, 29.75], [-6.81, -4.99, 27.98], [-8.61, -5.34, 26.2], [-7.5, -6.71, 26.2], [-6.8, -4.99, 24.43], [-8.62, -5.34, 22.67], [-7.5, -6.71, 22.68], [-6.84, -5.01, 20.99], [-5.27, -9.49, 33.18], [-8.34, -0.5, 33.18], [-11.82, -9.13, 31.53], [-5.27, -9.48, 29.74], [-8.34, -0.51, 29.75], [-11.82, -9.13, 27.98], [-5.27, -9.48, 26.2], [-8.34, -0.51, 26.2], [-11.81, -9.12, 24.43], [-5.27, -9.48, 22.69], [-8.33, -0.5, 22.67], [-11.84, -9.11, 20.92], [-8.19, -8.45, 33.18], [-7.09, -9.81, 33.18], [-6.39, -8.1, 31.53], [-8.2, -8.44, 29.74], [-7.09, -9.81, 29.75], [-6.39, -8.09, 27.98], [-8.2, -8.44, 26.2], [-7.08, -9.81, 26.2], [-6.39, -8.09, 24.44], [-8.21, -8.45, 22.68], [-7.09, -9.82, 22.69], [-6.4, -8.13, 21.04], [-3.6, -1.22, 33.18], [-2.5, -2.57, 33.18], [-1.8, -0.86, 31.53], [-3.6, -1.21, 29.74], [-2.49, -2.58, 29.75], [-1.8, -0.86, 27.98], [-3.6, -1.2, 26.2], [-2.49, -2.57, 26.2], [-1.8, -0.86, 24.44], [-3.62, -1.22, 22.65], [-2.5, -2.58, 22.65], [-1.79, -0.83, 21.0], [-6.52, -0.18, 33.18], [-5.42, -1.53, 33.18], [-8.9, -10.16, 31.53], [-6.53, -0.17, 29.74], [-5.42, -1.54, 29.75], [-8.89, -10.16, 27.98], [-6.53, -0.17, 26.2], [-5.41, -1.54, 26.2], [-8.9, -10.17, 24.42], [-6.54, -0.17, 22.64], [-5.42, -1.55, 22.63], [-8.88, -10.16, 20.94]], "relaxed_positions_A": [[-8.35, -6.96, 7.19], [-8.35, -4.38, 7.2], [-8.35, -1.8, 7.14], [-8.35, -9.57, 7.22], [-6.26, -0.51, 7.77], [-6.27, -8.27, 7.68], [-6.26, -5.67, 7.78], [-6.26, -3.1, 7.76], [-8.35, -0.51, 9.34], [-8.35, -8.27, 9.34], [-8.35, -5.67, 9.3], [-8.35, -3.09, 9.35], [-6.26, -4.38, 10.01], [-6.26, -1.8, 10.0], [-6.26, -9.54, 10.0], [-6.26, -6.99, 9.99], [-8.35, -4.39, 11.5], [-8.35, -1.8, 11.52], [-8.35, -9.55, 11.51], [-8.35, -6.97, 11.5], [-6.26, -8.24, 12.2], [-6.26, -5.66, 12.2], [-6.26, -3.07, 12.2], [-6.26, -0.5, 12.21], [-8.35, -8.29, 13.7], [-8.35, -5.72, 13.7], [-8.35, -3.14, 13.7], [-8.35, -0.55, 13.71], [-6.26, -1.81, 14.37], [-6.26, -9.57, 14.43], [-6.28, -6.99, 14.4], [-6.28, -4.41, 14.38], [-8.34, -1.82, 15.97], [-8.34, -9.58, 15.97], [-8.35, -7.0, 16.02], [-8.35, -4.42, 15.96], [-6.3, -5.65, 16.52], [-6.28, -3.08, 16.53], [-6.25, -0.52, 16.53], [-6.29, -8.3, 16.63], [-8.41, -5.63, 18.42], [-8.27, -3.15, 18.39], [-8.34, -0.56, 18.33], [-8.32, -8.27, 18.45], [-6.25, -9.61, 18.78], [-6.28, -6.81, 18.66], [-6.09, -4.26, 18.68], [-6.04, -1.77, 18.67], [-4.18, -6.96, 7.19], [-4.18, -4.38, 7.2], [-4.18, -1.8, 7.14], [-4.18, -9.57, 7.22], [-2.09, -0.51, 7.77], [-10.44, -8.27, 7.68], [-10.44, -5.67, 7.78], [-2.09, -3.1, 7.76], [-4.18, -0.51, 9.34], [-4.18, -8.27, 9.34], [-4.18, -5.67, 9.3], [-4.18, -3.09, 9.35], [-2.09, -4.38, 10.01], [-2.09, -1.8, 10.0], [-10.44, -9.54, 10.0], [-10.44, -6.99, 9.99], [-4.18, -4.39, 11.5], [-4.17, -1.8, 11.52], [-4.18, -9.55, 11.51], [-4.18, -6.97, 11.5], [-10.44, -8.24, 12.2], [-10.44, -5.66, 12.2], [-2.09, -3.07, 12.2], [-2.09, -0.5, 12.21], [-4.18, -8.29, 13.7], [-4.18, -5.72, 13.7], [-4.18, -3.14, 13.7], [-4.18, -0.55, 13.71], [-2.08, -1.81, 14.38], [-10.44, -9.58, 14.38], [-10.43, -6.99, 14.38], [-2.08, -4.41, 14.37], [-4.15, -1.79, 15.89], [-4.18, -9.6, 15.99], [-4.2, -7.03, 15.92], [-4.18, -4.42, 15.84], [-10.44, -5.72, 16.48], [-2.03, -3.15, 16.54], [-2.04, -0.56, 16.62], [-10.44, -8.32, 16.54], [-4.24, -5.65, 17.99], [-4.1, -3.13, 17.99], [-4.03, -0.56, 18.18], [-4.3, -8.28, 18.28], [-10.39, -9.59, 18.68], [-10.6, -7.03, 18.59], [-2.25, -4.53, 18.65], [-2.05, -2.01, 18.74], [-9.04, -2.24, 33.22], [-7.94, -3.6, 33.22], [-7.24, -1.89, 31.58], [-9.05, -2.23, 29.79], [-7.93, -3.6, 29.79], [-7.24, -1.88, 28.02], [-9.05, -2.23, 26.24], [-7.93, -3.6, 26.24], [-7.23, -1.88, 24.46], [-9.04, -2.23, 22.7], [-7.93, -3.6, 22.7], [-7.27, -1.88, 20.96], [-3.2, -4.31, 33.22], [-10.44, -5.67, 33.22], [-9.74, -3.95, 31.58], [-3.2, -4.3, 29.79], [-10.44, -5.67, 29.79], [-9.74, -3.95, 28.02], [-3.2, -4.3, 26.24], [-10.44, -5.67, 26.24], [-9.75, -3.95, 24.46], [-3.2, -4.3, 22.65], [-10.45, -5.67, 22.67], [-9.71, -3.93, 20.97], [-6.12, -3.28, 33.22], [-5.02, -4.63, 33.22], [-4.32, -2.92, 31.58], [-6.12, -3.27, 29.79], [-5.01, -4.64, 29.79], [-4.32, -2.92, 28.02], [-6.12, -3.27, 26.24], [-5.01, -4.64, 26.24], [-4.32, -2.92, 24.46], [-6.12, -3.26, 22.67], [-5.01, -4.63, 22.66], [-4.3, -2.91, 20.87], [-11.13, -7.41, 33.22], [-10.03, -8.77, 33.22], [-9.33, -7.06, 31.58], [-11.13, -7.4, 29.79], [-10.02, -8.77, 29.79], [-9.33, -7.05, 28.02], [-11.13, -7.4, 26.24], [-10.02, -8.77, 26.24], [-9.33, -7.05, 24.46], [-11.13, -7.4, 22.67], [-10.03, -8.77, 22.68], [-9.27, -7.05, 20.99], [-5.7, -6.38, 33.22], [-4.6, -7.73, 33.22], [-3.9, -6.02, 31.58], [-5.71, -6.37, 29.79], [-4.59, -7.74, 29.79], [-3.9, -6.02, 28.02], [-5.71, -6.37, 26.24], [-4.59, -7.74, 26.24], [-3.89, -6.02, 24.46], [-5.7, -6.36, 22.69], [-4.58, -7.73, 22.69], [-3.94, -6.03, 20.87], [-8.62, -5.35, 33.22], [-7.52, -6.7, 33.22], [-6.82, -4.99, 31.58], [-8.63, -5.34, 29.79], [-7.52, -6.71, 29.79], [-6.82, -4.99, 28.02], [-8.63, -5.33, 26.24], [-7.52, -6.71, 26.24], [-6.82, -4.98, 24.47], [-8.63, -5.34, 22.7], [-7.52, -6.7, 22.72], [-6.86, -5.01, 21.0], [-5.28, -9.48, 33.22], [-8.36, -0.5, 33.22], [-11.83, -9.12, 31.58], [-5.29, -9.47, 29.79], [-8.35, -0.5, 29.79], [-11.83, -9.12, 28.02], [-5.29, -9.47, 26.24], [-8.35, -0.5, 26.24], [-11.82, -9.12, 24.46], [-5.27, -9.47, 22.72], [-8.34, -0.5, 22.7], [-11.86, -9.11, 20.93], [-8.21, -8.45, 33.22], [-7.1, -9.8, 33.22], [-6.4, -8.09, 31.58], [-8.21, -8.44, 29.79], [-7.1, -9.81, 29.79], [-6.4, -8.09, 28.02], [-8.21, -8.44, 26.24], [-7.1, -9.81, 26.24], [-6.4, -8.09, 24.47], [-8.22, -8.45, 22.71], [-7.11, -9.82, 22.71], [-6.41, -8.12, 21.05], [-3.61, -1.21, 33.22], [-2.51, -2.56, 33.22], [-1.81, -0.85, 31.58], [-3.62, -1.2, 29.79], [-2.51, -2.57, 29.79], [-1.81, -0.85, 28.02], [-3.62, -1.2, 26.24], [-2.51, -2.57, 26.24], [-1.81, -0.85, 24.47], [-3.63, -1.21, 22.68], [-2.52, -2.58, 22.68], [-1.79, -0.83, 21.02], [-6.54, -0.18, 33.22], [-5.43, -1.53, 33.22], [-8.91, -10.16, 31.58], [-6.54, -0.17, 29.79], [-5.43, -1.54, 29.79], [-8.91, -10.16, 28.02], [-6.54, -0.17, 26.24], [-5.43, -1.54, 26.24], [-8.91, -10.16, 24.46], [-6.54, -0.16, 22.67], [-5.43, -1.54, 22.66], [-8.89, -10.15, 20.96]], "largest_force_eV_per_A": 0.016}, "run_times": ["structure search with the learned potential PET-MAD and D3 (216 atoms): 335 s on 16 vCPUs (AMD EPYC).", "r²SCAN+rVV10 relaxation of a slab in our DFT code, 5 runs (96 to 216 atoms): 70 to 947 s each on 16 vCPUs (Intel Xeon).", "r²SCAN+rVV10 single point of a slab in our DFT code, 2 runs (216 atoms): 322 to 387 s each on 60 vCPUs (Intel Xeon).", "r²SCAN+rVV10 single point of a slab in our DFT code, 3 runs (96 to 120 atoms): 116 to 219 s each on 16 vCPUs (Intel Xeon)."]}